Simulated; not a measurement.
{"formula": "Cu7Ag", "space_group": "P4/mmm", "property": "phonon spectrum", "method": {"name": "harmonic phonons by finite displacements in r²SCAN", "program": "The DFT code for the forces and phonopy 4.13 for the interpolation, with our own scripts for the force constants and sums", "known_error": "In our tests on crystals that r²SCAN makes metals without moments, the entropy at 298 K was typically 2% from the measured one and at worst 13% too low (13 crystals), the highest optical frequency at Γ, without any longitudinal shift, typically 4% and at worst 14% (14), and the zone's boundary wasn't tested."}, "notes": ["The force constants are from frozen waves at 12 distinct wavevectors, on a superlattice that is at least 10 Å across.", "The electrons are smeared by 0.15 eV, which weakens any anomaly that comes from the Fermi surface.", "The sums over the modes are given whether or not the crystal survives to each temperature, and leave out anharmonicity, thermal expansion and the electrons' part.", "The k-points can move a metal's low modes far: in our tests a denser mesh raised one by half in one metal, and made a large imaginary one real in another.", "An instability that the Fermi surface causes between the calculated wavevectors could be missed, as could a weak one to a uniform strain.", "The Debye temperature is that of a Debye spectrum with the same mean frequency, and can lie far from the usual one, which rests on the sound waves.", "The dispersion's lines are in the reciprocal axes of the conventional cell, and run from Γ up to the wave that doubles the primitive cell. A point with * is interpolated, which is least sure for the lowest branches, and can make a real mode imaginary."], "structure": {"cell": {"a": 2.639, "c": 14.022}, "sites": [["Cu", "1a", 0, 0, 0], ["Cu", "2g", 0, 0, 0.238], ["Cu", "2h", 0.5, 0.5, 0.119], ["Cu", "2h", 0.5, 0.5, 0.3568], ["Ag", "1b", 0, 0, 0.5]], "relaxed_in": "r²SCAN", "starting_structure": "a calculated one from the Open Quantum Materials Database"}, "values": {"has_imaginary_modes": false, "highest_frequency_cm-1": 251, "optical_frequencies_at_gamma_cm-1": [66, 66, 68, 68, 94, 100, 112, 112, 136, 136, 164, 164, 165, 181, 184, 184, 198, 198, 216, 236, 249], "frequencies_at_zone_boundary_cm-1": {"Z": [33, 33, 37, 37, 49, 51, 88, 88, 103, 103, 133, 139, 139, 143, 163, 163, 185, 185, 192, 198, 198, 212, 236, 249], "R": [49, 73, 89, 90, 113, 120, 121, 130, 140, 140, 140, 140, 140, 150, 152, 173, 195, 209, 215, 230, 233, 246, 246, 249], "X": [50, 69, 88, 103, 118, 118, 120, 121, 140, 140, 140, 140, 141, 146, 158, 176, 190, 212, 212, 232, 234, 243, 246, 251], "M": [84, 132, 132, 142, 142, 159, 159, 169, 171, 176, 177, 179, 180, 181, 182, 182, 202, 202, 224, 224, 232, 232, 239, 239], "A": [84, 132, 132, 142, 142, 160, 160, 169, 170, 176, 177, 178, 180, 181, 181, 181, 205, 205, 221, 221, 236, 236, 238, 238]}, "dispersion_cm-1": {"(ζ, 0, 0)": {"ζ = 0": [0, 0, 0, 66, 66, 68, 68, 94, 100, 112, 112, 136, 136, 164, 164, 165, 181, 184, 184, 198, 198, 216, 236, 249], "ζ = 1/8*": [31, 42, 48, 54, 68, 74, 74, 112, 114, 117, 127, 135, 136, 156, 162, 175, 181, 184, 194, 194, 200, 221, 236, 245], "ζ = 1/4": [47, 48, 64, 82, 90, 91, 95, 106, 113, 133, 134, 155, 155, 167, 169, 172, 183, 184, 195, 205, 221, 228, 237, 237], "ζ = 3/8*": [50, 70, 84, 84, 107, 108, 109, 120, 127, 133, 142, 146, 152, 157, 164, 181, 185, 204, 211, 223, 230, 237, 242, 243], "ζ = 1/2": [50, 69, 88, 103, 118, 118, 120, 121, 140, 140, 140, 140, 141, 146, 158, 176, 190, 212, 212, 232, 234, 243, 246, 251]}, "(ζ, ζ, 0)": {"ζ = 0": [0, 0, 0, 66, 66, 68, 68, 94, 100, 112, 112, 136, 136, 164, 164, 165, 181, 184, 184, 198, 198, 216, 236, 249], "ζ = 1/8*": [42, 52, 54, 65, 85, 96, 97, 103, 105, 127, 141, 141, 142, 155, 165, 169, 185, 187, 190, 201, 204, 222, 234, 241], "ζ = 1/4": [75, 95, 98, 100, 109, 114, 121, 132, 136, 146, 159, 160, 169, 174, 178, 187, 198, 201, 207, 213, 218, 220, 225, 225], "ζ = 3/8*": [82, 123, 132, 132, 134, 138, 141, 149, 152, 162, 165, 173, 176, 195, 195, 199, 208, 216, 217, 219, 222, 224, 228, 231], "ζ = 1/2": [84, 132, 132, 142, 142, 159, 159, 169, 171, 176, 177, 179, 180, 181, 182, 182, 202, 202, 224, 224, 232, 232, 239, 239]}, "(0, 0, ζ)": {"ζ = 0": [0, 0, 0, 66, 66, 68, 68, 94, 100, 112, 112, 136, 136, 164, 164, 165, 181, 184, 184, 198, 198, 216, 236, 249], "ζ = 1/8*": [9, 9, 13, 59, 59, 74, 74, 85, 108, 111, 111, 136, 136, 162, 164, 164, 183, 184, 184, 198, 198, 216, 236, 249], "ζ = 1/4*": [17, 17, 25, 51, 51, 74, 81, 81, 108, 108, 118, 137, 137, 155, 164, 164, 184, 184, 187, 198, 198, 215, 236, 249], "ζ = 3/8*": [26, 26, 38, 43, 43, 62, 86, 86, 105, 105, 127, 139, 139, 148, 163, 163, 185, 185, 190, 198, 198, 213, 236, 249], "ζ = 1/2": [33, 33, 37, 37, 49, 51, 88, 88, 103, 103, 133, 139, 139, 143, 163, 163, 185, 185, 192, 198, 198, 212, 236, 249]}}, "density_of_states": {"bin_width_cm-1": 20, "percent_of_modes": [0, 1, 2, 5, 7, 10, 14, 12, 12, 10, 10, 15, 2]}, "mean_frequency_cm-1": 159, "mean_frequency_by_element_cm-1": {"Cu": 162, "Ag": 139}, "debye_temperature_of_the_mean_frequency_K": 305, "widest_gap_cm-1": 0, "zero_point_energy_meV_per_atom": 29.6, "vibrational_free_energy_meV_per_atom": {"50 K": 29, "100 K": 26, "200 K": 7, "298 K": -24, "600 K": -159, "1000 K": -398}, "vibrational_entropy_J_per_K_mol_atoms": {"50 K": 3.0, "100 K": 11.1, "200 K": 24.7, "298 K": 33.9, "600 K": 50.8, "1000 K": 63.5}, "isochoric_heat_capacity_J_per_K_mol_atoms": {"50 K": 6.9, "100 K": 16.3, "200 K": 22.2, "298 K": 23.6, "600 K": 24.6, "1000 K": 24.8}, "isochoric_specific_heat_at_298_K_J_per_g_K": 0.342, "mean_on_site_force_constant_N_per_m": {"Cu": 107, "Ag": 150}, "rms_displacement_along_one_axis_at_298_K_Å": {"Cu": 0.087, "Ag": 0.088}, "rms_displacement_along_one_axis_at_0_K_Å": {"Cu": 0.043, "Ag": 0.038}, "rms_displacement_by_axis_at_298_K_Å": {"Cu": {"c": 0.087, "perpendicular to c": 0.087}, "Ag": {"c": 0.106, "perpendicular to c": 0.078}}}, "ground_state": {"method": "r²SCAN", "program": "dft", "energy_above_hull_meV_per_atom": 50, "magnetic_order": "none"}, "notes_on_the_results": {"notes": ["The zone's boundary is listed only where a wave doubles the cell. The softest mode there has 100% of its kinetic energy on Cu, and moves the atoms mostly perpendicular to c. Cu moves furthest.", "The spectrum has no gap wider than 6 cm⁻¹."]}, "run_times": {"this_property": ["r²SCAN single point (8 atoms, 1,024 k-points): 24 s on 4 vCPUs (Intel Xeon).", "r²SCAN single point, 52 runs: from 20 s (8 atoms, 1,024 k-points) to 9.6 min (32 atoms, 256 k-points) on 16 vCPUs, summing to 3.0 h.", "phonopy, phonon spectrum and thermal properties from given force constants (8 atoms): 1 s on 4 vCPUs (AMD EPYC).", "phonopy, phonon density of states from given force constants (8 atoms): 1 s on 4 vCPUs (AMD EPYC).", "phonopy, phonon dispersion from given force constants (8 atoms): 1 s on 4 vCPUs (AMD EPYC).", "Together these used 48 vCPU-hours."]}}